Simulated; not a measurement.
{"formula": "SrRh2F11", "space_group": "I4/mcm", "property": "electric field gradients and quadrupole couplings", "method": {"name": "r²SCAN", "program": "dft", "known_error": "In our tests on 74 crystals, none a known magnet or with a U, 83 quadrupole couplings lay typically 10% from the measured ones, but small ones can be far off, and in four salts with nearly degenerate d orbitals Fe's Mössbauer splittings were mostly 1.6 to 3 times too large."}, "notes": ["The gradients are for atoms at rest. Vzz is the tensor's principal value of largest size. A coupling is the size of eQVzz/h, for the isotope's tabulated quadrupole moment Q (Stone, IAEA, INDC(NDS)-0833, 2021). A site's number counts its element's sites in the structure's order.", "The remaining notes are on the crystal's structure and ground state.", "r²SCAN can choose the wrong magnetic order, or give one to a crystal that really has none."], "caution": "The crystal's structure or ground state is in some doubt; see the notes after the results.", "structure": {"cell": {"a": 8.948, "c": 10.621}, "sites": [["Sr", "4a", 0, 0, 0.25], ["Rh", "8h", 0.1573, 0.6573, 0], ["F", "4d", 0, 0.5, 0], ["F", "8h", 0.3017, 0.8017, 0], ["F", "32m", 0.0551, 0.2339, 0.3746]], "relaxed_in": "r²SCAN", "starting_structure": "a calculated one from the Alexandria database"}, "values": {"sites": {"Sr": {"Vzz_1e21_V_per_m2": 3.04, "asymmetry": 0.3, "Vzz_axis": "at 67° to its shortest bond (to F)", "isotope": "87Sr", "quadrupole_coupling_size_MHz": 22.5, "highest_NQR_line_MHz": 3.72}, "Rh": {"Vzz_1e21_V_per_m2": 20.2, "asymmetry": 0.35}, "F1": {"Vzz_1e21_V_per_m2": 20.6, "asymmetry": 0.31}, "F2": {"Vzz_1e21_V_per_m2": 26.4, "asymmetry": 0.01}, "F3": {"Vzz_1e21_V_per_m2": 18.6, "asymmetry": 0.3}}}, "ground_state": {"method": "r²SCAN", "program": "dft", "energy_above_hull_meV_per_atom": 20, "magnetic_order": "ferromagnetic", "kind_of_order_is_decided_in_this_method": false}, "notes_on_the_results": {"notes": ["The gradients are those of the magnetic state, whose order, uneven filling of the orbitals or slight distortion can give a site a gradient or an asymmetry that the structure's symmetry forbids. Where it makes a site's atoms differ, the largest is given. Vzz runs from −13.0 to +20.2 at Rh, from +18.6 to +20.6 at F1, from +20.3 to +26.4 at F2 and from +17.3 to +18.6 at F3. An NQR line leaves out the hyperfine field of that order, which would split it.", "The remaining notes are on the crystal's structure and ground state.", "The magnetic order is undecided, since no other order was obtained on this structure.", "A distortion to a lower symmetry shifts atoms by up to 0.06 Å, which is averaged out in the structure that is given.", "Without a U, the gap in r²SCAN of a compound with moments on an open d shell can be several times too narrow.", "The ground state leaves out spin–orbit coupling, which is strong on Rh, and can change or remove the moments, and with them the order and any gap."]}, "run_times": {"this_property": ["r²SCAN single point with electric field gradients (28 atoms, 105 k-points, spin-polarised): 10 min on 32 vCPUs (AMD EPYC)."]}}